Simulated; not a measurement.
{"material": "amorphous Sn₅₂Zn₄₀W₈ oxide", "family": "amorphous oxide semiconductors", "design": {"base": "Sn", "second": "Zn", "second_percent": 40, "third": "W", "third_percent": 8, "fourth": null, "fourth_percent": 0}, "nominal_atomic_percent": {"O": 62.69, "Sn": 19.4, "W": 2.99, "Zn": 14.93}, "method": "One cell of this glass, which learned potentials quenched from the melt and DFT then relaxed. One cell's values scatter about the glass's. Springs kept the hot anions from pairing. So fast a quench leaves more disorder than a real glass has, and the composition may really crystallise or unmix. VASP then calculated the cells in r²SCAN+rVV10 at one k-point, without spin. A cell counts as relaxed if no force is over 0.15 eV/Å. A learned potential proposes how the ions follow a strain or a field, and directions in which it slides are pinned. That can leave one cell's modulus a fifth too high. The moduli are Voigt's averages, an upper bound. Neighbours are counted within 1.32 times the cation's usual distance to its three nearest anions, and their means are over the cations. The mean bond length averages each kind of bond's median. The formation energy is from the elements' crystals and molecules, whose runs had their own cutoff and k-meshes, with no correction. The electrons' responses are plain r²SCAN's. ε∞ is from our DFT code, by perturbation theory on a 3×3×3 mesh, with the cells as VASP had relaxed them. The ions' part of κ is VASP's, with Born charges from a finite field at one k-point. The spectrum is VASP's, of independent electrons on a 3×3×3 mesh, with the empty bands raised by HSE06's shift. Tauc's line is fitted where α is 30,000 to 200,000 per cm, and no gap is given where it ends well below the cells' lowest transitions. The index is at 633 nm, from our DFT code's ε∞, with that spectrum's dispersion.", "check_against_measurements": {"summary": "Against measurements on dense films and bulk glasses of oxides and oxynitrides, this method's mean error, and its root-mean-square error in a change, were: density 1% low and 5% (45 cases); Young's modulus 18% low and 21% (29 cases); index 1% high and 3% (34 cases); dielectric constant κ 3% low and 37% (76 cases); Tauc gap 13% low and 23% (31 cases, and 1 with no value). Over amorphous materials of all sorts, they were 1% high and 2% for 50 bond lengths, and 1% high and 13% for 53 coordination numbers. No formation energy or thermal conductivity was compared. Those cases had ε∞ from VASP's finite field at one k-point, so the index and κ with our DFT code's ε∞ haven't been compared with measurements.", "properties": {"density": {"bar": "met", "least_change_taken_as_resolved": "12%"}, "Young's modulus": {"bar": "missed, with an error in a change of 21% (23% among films), against a bar of 11% and 64% for predicting no change", "least_change_taken_as_resolved": "26%"}, "refractive index": {"bar": "missed, with an error in a change of 4.1% among films, against a bar of 3.5% and 19% for predicting no change", "least_change_taken_as_resolved": "7%"}, "dielectric constant κ": {"bar": "missed, with an error in a change of 37% (45% among films), against a bar of 15% and 90% for predicting no change", "least_change_taken_as_resolved": "57%"}, "mean bond length": {"bar": "missed, with an error in a change of 2.7% among films, against a bar of 2% and 22% for predicting no change", "least_change_taken_as_resolved": "4%"}, "mean coordination number": {"bar": "missed, with an error in a change of 13% (15% among films), against a bar of 10% and 69% for predicting no change", "least_change_taken_as_resolved": "17%"}}}, "atoms_in_the_cell": {"O": 62, "Sn": 19, "W": 3, "Zn": 15}, "density_g_per_cm3": 6.385, "youngs_modulus_gpa": 101.24, "mean_coordination": 5.216, "mean_bond_length_angstrom": 2.024, "formation_energy_ev_per_atom": -1.771, "static_dielectric_constant": 16.847, "refractive_index": 2.118, "tauc_gap_ev": 2.835, "bulk_modulus_gpa": 109.901, "shear_modulus_gpa": 37.595, "electronic_dielectric_constant": 4.272, "hse06_gap_between_levels_at_gamma_ev": 2.706, "failures": [], "structure_from_the_learned_potential": {"cubic_cell_side_angstrom": 10.768, "positions_angstrom": {"O": [[6.144, 4.866, 8.304], [10.102, 2.123, 5.872], [4.418, 9.279, 8.574], [0.208, 0.729, 8.323], [3.616, 3.72, 7.417], [4.662, 6.981, 9.894], [5.655, 2.431, 8.922], [9.877, 3.653, 0.838], [7.432, 3.829, 5.981], [1.162, 5.277, 1.869], [10.029, 4.497, 4.482], [1.375, 8.86, 8.868], [3.39, 3.349, 2.979], [9.795, 6.33, 7.017], [7.367, 7.427, 7.829], [3.887, 5.75, 2.386], [1.8, 7.375, 4.145], [6.199, 4.505, 3.251], [3.769, 8.299, 1.828], [1.5, 2.213, 0.278], [0.359, 8.036, 1.987], [1.838, 10.21, 3.132], [5.061, 0.126, 10.674], [9.854, 1.008, 1.837], [3.386, 0.954, 1.734], [8.224, 2.95, 2.855], [8.651, 5.983, 2.652], [3.176, 1.162, 8.515], [7.222, 0.802, 1.344], [3.516, 4.077, 10.536], [9.297, 9.369, 10.209], [1.184, 10.291, 0.264], [6.566, 8.376, 0.34], [7.123, 8.802, 5.231], [9.438, 9.895, 7.02], [10.293, 10.642, 4.406], [8.581, 9.27, 2.554], [1.589, 4.782, 5.454], [7.983, 1.447, 7.763], [7.436, 0.956, 4.631], [9.165, 1.5, 10.144], [6.261, 5.495, 0.63], [2.032, 7.269, 0.083], [5.3, 2.713, 1.233], [9.785, 7.763, 4.731], [4.307, 5.811, 5.102], [5.138, 0.765, 6.582], [8.889, 4.49, 8.601], [4.714, 3.201, 5.151], [3.712, 7.259, 7.123], [1.28, 9.413, 5.896], [1.764, 6.144, 8.201], [0.869, 3.745, 8.794], [4.431, 9.13, 4.943], [10.212, 6.576, 10.325], [6.915, 10.107, 8.829], [6.145, 7.441, 3.087], [1.039, 2.571, 2.848], [5.347, 0.029, 3.125], [1.811, 1.596, 5.618], [7.419, 3.216, 0.066], [7.502, 6.239, 5.21]], "Sn": [[6.125, 8.241, 9.161], [5.58, 4.077, 10.264], [5.144, 0.466, 8.643], [7.792, 5.514, 7.244], [2.249, 3.71, 1.373], [5.3, 7.06, 1.298], [0.314, 8.464, 10.69], [0.681, 3.068, 4.754], [1.209, 0.798, 1.793], [8.082, 4.583, 4.066], [8.94, 10.739, 8.749], [8.066, 7.695, 3.583], [0.225, 0.324, 6.288], [5.998, 10.476, 5.066], [2.97, 5.437, 6.712], [0.498, 8.957, 3.956], [2.961, 7.664, 9.074], [10.666, 5.48, 8.697], [2.202, 7.007, 2.139]], "W": [[5.195, 0.98, 1.462], [8.669, 2.375, 1.19], [4.551, 4.437, 3.837]], "Zn": [[0.062, 6.13, 5.212], [3.681, 9.695, 3.131], [8.716, 0.256, 3.388], [0.057, 2.291, 9.624], [3.455, 1.856, 6.453], [1.827, 10.744, 9.229], [10.006, 5.613, 1.303], [5.627, 3.397, 7.078], [7.892, 9.706, 0.824], [8.212, 2.01, 5.993], [7.975, 2.845, 8.994], [2.936, 8.639, 6.023], [5.529, 7.416, 4.962], [2.707, 3.059, 9.068], [8.732, 8.24, 6.507]]}}, "structure_relaxed_by_dft": {"cubic_cell_side_angstrom": 10.752, "positions_angstrom": {"O": [[6.115, 4.866, 8.27], [10.099, 2.144, 5.881], [4.409, 9.261, 8.597], [0.211, 0.723, 8.299], [3.608, 3.685, 7.418], [4.656, 6.942, 9.875], [5.653, 2.43, 8.919], [9.875, 3.661, 0.833], [7.451, 3.83, 5.963], [1.172, 5.268, 1.862], [10.033, 4.503, 4.453], [1.355, 8.829, 8.836], [3.354, 3.346, 3.019], [9.788, 6.327, 7.005], [7.36, 7.415, 7.827], [3.901, 5.732, 2.385], [1.821, 7.385, 4.152], [6.207, 4.516, 3.229], [3.768, 8.287, 1.813], [1.497, 2.212, 0.25], [0.357, 8.008, 1.986], [1.838, 10.176, 3.102], [5.038, 0.146, 10.682], [9.845, 0.994, 1.802], [3.35, 1.016, 1.735], [8.236, 2.934, 2.86], [8.634, 5.993, 2.648], [3.173, 1.154, 8.512], [7.204, 0.815, 1.358], [3.512, 4.078, 10.538], [9.279, 9.347, 10.18], [1.179, 10.267, 0.252], [6.565, 8.36, 0.351], [7.117, 8.798, 5.24], [9.402, 9.899, 6.988], [10.274, 10.662, 4.374], [8.589, 9.259, 2.554], [1.604, 4.768, 5.45], [7.947, 1.443, 7.748], [7.404, 0.964, 4.62], [9.145, 1.495, 10.122], [6.284, 5.498, 0.616], [2.035, 7.263, 0.076], [5.297, 2.743, 1.256], [9.776, 7.752, 4.722], [4.308, 5.788, 5.101], [5.137, 0.773, 6.594], [8.865, 4.502, 8.599], [4.757, 3.184, 5.153], [3.722, 7.244, 7.106], [1.248, 9.394, 5.868], [1.766, 6.133, 8.187], [0.861, 3.745, 8.769], [4.419, 9.116, 4.959], [10.189, 6.57, 10.309], [6.902, 10.089, 8.83], [6.128, 7.448, 3.096], [1.018, 2.559, 2.831], [5.31, 0.048, 3.142], [1.816, 1.578, 5.582], [7.41, 3.226, 0.073], [7.492, 6.239, 5.206]], "Sn": [[6.118, 8.218, 9.163], [5.572, 4.078, 10.25], [5.141, 0.464, 8.652], [7.773, 5.509, 7.228], [2.249, 3.684, 1.385], [5.305, 7.042, 1.308], [0.31, 8.448, 10.669], [0.692, 3.066, 4.737], [1.205, 0.793, 1.777], [8.083, 4.581, 4.051], [8.921, 10.726, 8.729], [8.045, 7.698, 3.596], [0.22, 0.327, 6.265], [5.977, 10.462, 5.076], [2.985, 5.409, 6.721], [0.47, 8.955, 3.928], [2.963, 7.658, 9.052], [10.648, 5.475, 8.685], [2.213, 6.991, 2.13]], "W": [[5.167, 1.006, 1.488], [8.663, 2.378, 1.176], [4.561, 4.418, 3.839]], "Zn": [[0.087, 6.127, 5.204], [3.68, 9.654, 3.148], [8.68, 0.288, 3.361], [0.062, 2.273, 9.591], [3.423, 1.822, 6.484], [1.828, 10.705, 9.193], [9.992, 5.616, 1.315], [5.628, 3.357, 7.055], [7.884, 9.713, 0.823], [8.208, 2.004, 5.976], [7.961, 2.852, 8.972], [2.864, 8.518, 5.92], [5.514, 7.403, 4.986], [2.691, 3.04, 9.085], [8.749, 8.213, 6.512]]}}, "run_times": ["r²SCAN response to a field in our DFT code, 4 runs (99 to 102 atoms): 27 to 30 s each on one H100."]}